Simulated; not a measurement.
{"formula": "V2Pd6Cu", "space_group": "Fmmm", "property": "orbital make-up of the electronic states", "method": {"name": "r²SCAN, with Löwdin's projections of the states", "program": "our DFT code", "known_error": "In our tests on 61 crystals, our DFT code and VASP agreed within 0.05 eV on a centre and 1 point on a share nine times in ten, but another choice of orbitals often changes a share by 10 to 60% of itself, and typically moves a centre by 0.1 eV, or by 0.3 for an early metal's d and 0.7 for a metal's p."}, "notes": ["Our DFT code projects the states on free atoms' orbitals, made orthogonal by Löwdin's method, and our own script averages over energy, so counts and shares are approximate.", "A shell's centre is the mean energy of the middle 80% of its filled states, over all its element's atoms, and its marks are the means around their 10% and 90% points. Its count includes its share of the bonds, so a formally empty shell has one too.", "Energies are from the Fermi level, and states are counted down to −12 eV, or −17 for V 3d. A shell may have gaps between its marks, so its centre is a mean and needn't be a level. Weight in a distant band can pull a mark far out, and the centre too.", "Densities of states are of both spins, and are converged to about 5%, except beside narrow peaks and in dips. Those at the Fermi level are averaged over about 0.1 eV, so beside a steep edge they take in its tail.", "The rest of the states lies in shells that aren't named, such as most elements' outer s, or in no orbital, as between the atoms. Most metals' empty p shells aren't projected on, so their neighbours' counts and shares take in part of that weight.", "The remaining notes are on the crystal's structure and ground state.", "r²SCAN can give a metal moments that are too large, or that the real one lacks, and can choose the wrong order."], "caution": "The crystal's structure or ground state is in some doubt; see the notes after the results.", "structure": {"cell": {"a": 3.918, "b": 11.145, "c": 11.757}, "sites": [["V", "8i", 0, 0, 0.3362], ["Pd", "8h", 0, 0.3422, 0], ["Pd", "16m", 0, 0.1564, 0.167], ["Cu", "4a", 0, 0, 0]], "relaxed_in": "r²SCAN", "starting_structure": "a calculated one from the Alexandria database"}, "values": {"filled_shells": {"V 3d": {"electrons_per_atom": 3.7, "centre_eV": -2.23, "lower_mark_eV": -4.8, "upper_mark_eV": -0.3}, "Pd 4d": {"electrons_per_atom": 9.3, "centre_eV": -3.21, "lower_mark_eV": -5.0, "upper_mark_eV": -1.3}, "Cu 3d": {"electrons_per_atom": 9.7, "centre_eV": -2.85, "lower_mark_eV": -4.4, "upper_mark_eV": -1.5}}, "states_at_the_fermi_level_per_eV_per_atom": 0.61, "mean_states_per_eV_per_atom_in_ranges_from_the_fermi_level": {"−1.5 to 0 eV": 0.9, "−0.3 to 0 eV": 0.7, "0 to 0.3 eV": 0.65, "0 to 1.5 eV": 0.82}, "shares_at_the_fermi_level_percent": {"V 3d": 47, "Pd 4d": 34, "Cu 3d": 3, "the rest": 16}, "states_at_the_fermi_level_per_eV_per_atom_of_its_element": {"V 3d": 1.3, "Pd 4d": 0.31, "Cu 3d": 0.17}}, "ground_state": {"method": "r²SCAN", "program": "our DFT code", "energy_above_hull_meV_per_atom": 13, "magnetic_order": "antiferromagnetic", "kind_of_order_is_decided_in_this_method": false}, "notes_on_the_results": {"notes": ["Within 1.5 eV of the Fermi level the density of states, per eV and atom and averaged over about 0.1 eV, is highest (1.66) at the lower end of that range. Within 1.5 eV of the Fermi level it is lowest (0.54) at +0.10 eV.", "The remaining notes are on the crystal's structure and ground state.", "The magnetic order is undecided, since the lowest states are too close to rank with confidence."]}, "run_times": {"this_property": ["Our DFT code, r²SCAN single point with density of states (18 atoms, 225 k-points, 1,088-point k-mesh for the density of states, spin-polarised): 78 s on 16 vCPUs (AMD EPYC)."]}}